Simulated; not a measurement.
{"formula": "Na2Pt3Ga", "space_group": "R-3m", "property": "orbital make-up of the electronic states", "method": {"name": "r²SCAN, with Löwdin's projections of the states", "program": "our DFT code", "known_error": "In our tests on 61 crystals, our DFT code and VASP agreed within 0.05 eV on a centre and 1 point on a share nine times in ten, but another choice of orbitals often changes a share by 10 to 60% of itself, and typically moves a centre by 0.1 eV, or by 0.3 for an early metal's d and 0.7 for a metal's p."}, "notes": ["Our DFT code projects the states on free atoms' orbitals, made orthogonal by Löwdin's method, and our own script averages over energy, so counts and shares are approximate.", "A shell's centre is the mean energy of the middle 80% of its filled states, over all its element's atoms, and its marks are the means around their 10% and 90% points. Its count includes its share of the bonds, so a formally empty shell has one too.", "Energies are from the Fermi level, and states are counted down to −12 eV, or −17 for Ga 4s and Ga 4p. A shell may have gaps between its marks, so its centre is a mean and needn't be a level. Weight in a distant band can pull a mark far out, and the centre too.", "Densities of states are of both spins, and are converged to about 5%, except beside narrow peaks and in dips. Those at the Fermi level are averaged over about 0.1 eV, so beside a steep edge they take in its tail.", "The rest of the states lies in shells that aren't named, such as most elements' outer s, or in no orbital, as between the atoms. Most metals' empty p shells aren't projected on, so their neighbours' counts and shares take in part of that weight.", "These states are calculated without spin–orbit coupling, which would split Pt 5d."], "values": {"filled_shells": {"Pt 5d": {"electrons_per_atom": 9.1, "centre_eV": -2.86, "lower_mark_eV": -4.8, "upper_mark_eV": -1.2}, "Ga 4s": {"electrons_per_atom": 1.3, "centre_eV": -6.93, "lower_mark_eV": -8.9, "upper_mark_eV": -1.3}, "Ga 4p": {"electrons_per_atom": 2.3, "centre_eV": -3.6, "lower_mark_eV": -6.1, "upper_mark_eV": -0.6}}, "states_at_the_fermi_level_per_eV_per_atom": 0.34, "mean_states_per_eV_per_atom_in_ranges_from_the_fermi_level": {"−1.5 to 0 eV": 0.7, "−0.3 to 0 eV": 0.38, "0 to 0.3 eV": 0.33, "0 to 1.5 eV": 0.29}, "shares_at_the_fermi_level_percent": {"Pt 5d": 46, "Ga 4p": 22, "Ga 4s": 7, "the rest": 25}, "states_at_the_fermi_level_per_eV_per_atom_of_its_element": {"Pt 5d": 0.32, "Ga 4s": 0.13, "Ga 4p": 0.45}}, "structure": {"cell": {"a": 5.449, "c": 12.147}, "sites": [["Na", "6c", 0, 0, 0.3793], ["Pt", "9d", 0.5, 0, 0.5], ["Ga", "3a", 0, 0, 0]], "relaxed_in": "r²SCAN", "starting_structure": "a calculated one from the Open Quantum Materials Database"}, "ground_state": {"method": "r²SCAN", "program": "our DFT code", "energy_above_hull_meV_per_atom": 0, "magnetic_order": "none"}, "notes_on_the_results": {"notes": ["Within 1.5 eV of the Fermi level the density of states, per eV and atom and averaged over about 0.1 eV, is highest (1.57) at −1.30 eV. Within 1.5 eV of the Fermi level it is lowest (0.22) at +0.80 eV."]}, "run_times": {"this_property": ["Our DFT code, r²SCAN single point with density of states (6 atoms, 8×8×8 k-mesh, 15×15×15 k-mesh for the density of states): 17 s on 16 vCPUs (Intel Xeon)."]}}